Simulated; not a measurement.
{"formula": "BaNd2PdO5", "space_group": "P4/mbm", "property": "relaxed structure and formation energy", "method": {"name": "r²SCAN", "program": "our DFT code", "known_error": "On compounds of trivalent lanthanides with 4f in the core in our tests, it missed measured volumes by 1.5% and five formation enthalpies by 0.1 eV per atom on average. Its competing phases and elements may have used any of our builds. Put on one zero, their energies agreed within 0.13 meV per atom in nine of ten, but about one magnetic run in fifty ended in another state."}, "notes": ["A learned potential took the relaxation's first steps, and DFT finished it. No distortion of lower symmetry was looked for, except any that an order of spins or orbitals brings, so the crystal may be unstable against one.", "The hull is built from a list of measured and predicted phases of these elements, in the same method. Most of those were relaxed by a learned potential and then loosely by DFT, which in a few left the potential's cell as it was.", "A label such as O1 counts that element's sites, in the structure's order.", "Our list of phases has no other structure of this formula, so none was compared.", "Nd is calculated as trivalent, with its 4f electrons held in the core, so their moment and levels are left out. Its PAW file is pslibrary's, regenerated with an added f projector that was set by agreement with VASP.", "Holding 4f in the core leaves false steps in formation energy from one lanthanide to the next. In our tests against measurement, and relative to La₂O₃, the sesquioxides in plain r²SCAN are bound too weakly by 0.4 eV for each Pr, 0.25 for Nd and 0.1 for Sm, and too strongly by up to 0.1 for Tb to Er and 0.2 for Tm. Gd's and Lu's, with 4f in the valence, are 0.15 and 0.2 too weak on that scale. The steps are smaller in alloys. The energy above the hull mostly cancels these steps. A frozen 4f shell overstates the lanthanides' contraction. In our r²SCAN tests against measured cells, insulators' volumes were typically 2% too large with Pr or Nd and 1 to 2% too small with Dy to Tm, against 0.5% too large with Y, La or Lu.", "The gap in r²SCAN is usually too narrow, but the 4f levels that are left out, above all Pr's and Tb's, can really lie inside a wide gap, and make the real one narrower still."], "values": {"formation_energy_eV_per_atom": -2.862, "energy_above_hull_meV_per_atom": 0, "band_gap_eV": 2.7, "gap_is_direct": false, "least_direct_gap_eV": 2.75, "density_g_per_cm3": 7.51, "volume_Å3_per_atom": 15.04, "magnetic_order_without_4f_moments": "none", "dimensions_of_bonding": 3, "is_polar": false, "nearest_neighbours_Å": {"Pd–O": 2.0, "Nd–O": 2.32, "Ba–O": 2.96}, "neighbours": {"Ba": "10 O (2 at 2.96 and 8 at 3.00 Å)", "Nd": "8 O (2 at 2.32, 2 at 2.50 and 4 at 2.59 Å)", "Pd": "4 O at 2.00 Å [PdO₄ square, angles 85 to 95°]", "O1": "4 Nd at 2.50 Å and 2 Ba at 2.96 Å", "O2": "1 Pd at 2.00 Å, 3 Nd (1 at 2.32 and 2 at 2.59 Å) and 2 Ba at 3.00 Å"}, "shortest_distances_of_other_pairs_Å": {"Nd–Nd": 3.3, "Ba–Pd": 3.38, "Nd–Pd": 3.39, "Ba–Nd": 3.88}, "lowest_mixture_of_other_formulas": [{"formula": "Nd2O3", "space_group": "Ia-3", "share_of_atoms": 0.417, "formation_energy_eV_per_atom": -3.616, "structure_is_from": "the Materials Project"}, {"formula": "Ba2PdO3", "space_group": "Immm", "share_of_atoms": 0.333, "formation_energy_eV_per_atom": -2.196, "structure_is_from": "the Materials Project"}, {"formula": "Nd2Pd2O5", "space_group": "P4_2/m", "share_of_atoms": 0.25, "formation_energy_eV_per_atom": -2.35, "structure_is_from": "the Materials Project"}], "energy_above_that_mixture_meV_per_atom": -36}, "measured": ["Measured at an unlisted temperature: a = 6.739 Å and c = 5.900 Å (Monatshefte für Chemie 117, 465, 1986; COD 2002117). The relaxed volume is 1.1% larger. In the measured cell, the relaxed fractional coordinates put every atom within 0.02 Å of its measured place.", "Measured: volume 14.88 Å³/atom (diffraction)."], "structure": {"cell": {"a": 6.763, "c": 5.92}, "sites": [["Ba", "2a", 0, 0, 0], ["Nd", "4h", 0.1725, 0.6725, 0.5], ["Pd", "2d", 0, 0.5, 0], ["O", "2b", 0, 0, 0.5], ["O", "8k", 0.3594, 0.8594, 0.25]], "relaxed_in": "r²SCAN", "before_relaxation": {"source": "a measured one from the Crystallography Open Database", "space_group": "P4/mbm", "cell": {"a": 6.739, "c": 5.9}, "sites": [["Ba", "2a", 0, 0, 0], ["Nd", "4h", 0.1738, 0.6738, 0.5], ["Pd", "2d", 0, 0.5, 0], ["O", "2b", 0, 0, 0.5], ["O", "8k", 0.36, 0.86, 0.251]]}}, "notes_on_the_results": {"notes": ["Through its 10 O, Ba shares faces with 8 Nd, edges with 4 Ba and 4 Pd, and corners with 2 Ba and 8 Nd. Through its 8 O, Nd shares faces with 4 Ba and 5 Nd, edges with 2 Pd, and corners with 4 Ba, 2 Nd and 2 Pd. Through its 4 O, Pd shares edges with 4 Ba and 4 Nd, and corners with 4 Nd.", "The formation energy is relative to bcc Ba, double hcp Nd, fcc Pd (ferromagnetic in r²SCAN, unlike the real metal; the moments lower that metal by about 10 meV per Pd atom) and O₂ molecules.", "The relaxed crystal is itself among the listed phases, one from the Materials Project, and the Materials Project or the COD lists a sample in its space group.", "No moments survive from a start with parallel spins.", "The band gap is indirect, from Z to a point near k = (0.29, 0.25, 0.5). The least direct gap lies at a point near k = (0.29, 0.25, 0.5). Here k is in the reciprocal axes of the conventional cell."]}, "run_times": {"relaxation_and_ground_state": ["The learned potential PET-OMat, first guess at the structure, which DFT may not use (18 atoms): 8 s on 4 vCPUs (AMD EPYC).", "Our DFT code, r²SCAN single point, 2 runs (18 atoms): 22 s (36 k-points, spin-polarised) and 23 s (144 k-points) on 4 vCPUs (AMD EPYC).", "Our DFT code, r²SCAN relaxation (18 atoms, 36 k-points, 5 steps): 18 s on 4 vCPUs (AMD EPYC).", "Our DFT code, r²SCAN single point with band energies (18 atoms, 36 k-points, bands at 44 k-points): 8 s on 16 vCPUs (AMD EPYC).", "Our DFT code, r²SCAN single point with band energies, 2 runs (18 atoms, 36 k-points): 19 s (bands at 20 k-points) and 21 s (bands at 37 k-points) on 4 vCPUs (AMD EPYC).", "Together these used 9.5 vCPU-minutes."]}}